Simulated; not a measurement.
{"formula": "Cu3NiO(PO4)2", "space_group": "P2_1/c", "property": "refractive index and optical absorption", "method": {"name": "r²SCAN+U by independent particles, moved to HSE06's gap, without excitons, local fields, phonons or spin–orbit coupling", "program": "dft", "known_error": "We have no test on magnets, and in our tests on 54 other crystals with direct gaps over 1.2 eV, it missed the refractive index measured below the gap by 3% on average."}, "notes": ["The onsets share the error of HSE06's gap. In our tests on 44 magnetic insulators of 3d metals, HSE06 missed the measured gap, mostly an edge of absorption, by 0.7 eV on average, and was usually too wide.", "Coordinates of k are in the reciprocal axes of the conventional cell.", "The remaining notes are on the crystal's structure and ground state.", "r²SCAN binds monovalent Cu in oxides too weakly against divalent Cu and the metal, by about 0.1 eV for each Cu atom in our test against measurement. So it makes Cu₂O unstable against CuO and Cu, though the real one is stable.", "r²SCAN+U can choose the wrong magnetic order, or give one to a crystal that really has none."], "caution": "Some of these results are doubtful; see the notes after them.", "values": {"refractive_index_at_long_wavelengths": 1.88, "electronic_permittivity": 3.53, "refractive_index_at_589_nm": 1.93, "refractive_index_at_589_nm_by_polarisation": {"along b": 1.89, "at 13° from c": 1.9, "at 24° from a": 2.01}, "birefringence_at_long_wavelengths": 0.1, "birefringence_at_589_nm": 0.12, "abbe_number": 21, "onset_of_direct_absorption_at_1_per_μm_eV": 3.65, "onset_above_band_gap_eV": 0.07, "onset_of_direct_absorption_at_10_per_μm_eV": 3.92, "direct_absorption_at_589_nm_per_μm": 0, "efficiency_of_an_ideal_solar_cell_0.5_μm_thick_by_direct_absorption_percent": 0.7}, "structure": {"cell": {"a": 8.204, "b": 9.85, "c": 9.764, "beta": 126.4}, "sites": [["Cu", "4e", 0.0761, 0.0495, 0.4006], ["Cu", "4e", 0.2592, 0.1883, 0.2515], ["Cu", "4e", 0.4211, 0.6077, 0.876], ["Ni", "4e", 0.2684, 0.6456, 0.5018], ["P", "4e", 0.0323, 0.1573, 0.8638], ["P", "4e", 0.389, 0.5981, 0.2474], ["O", "4e", 0.0033, 0.7527, 0.2841], ["O", "4e", 0.1076, 0.0181, 0.8519], ["O", "4e", 0.1642, 0.5617, 0.1089], ["O", "4e", 0.1664, 0.636, 0.6548], ["O", "4e", 0.1792, 0.2354, 0.0291], ["O", "4e", 0.3201, 0.0618, 0.4212], ["O", "4e", 0.4146, 0.6784, 0.3943], ["O", "4e", 0.4499, 0.6911, 0.1551], ["O", "4e", 0.486, 0.5307, 0.6958]], "relaxed_in": "r²SCAN+U (U = 2.4 eV on Ni)", "starting_structure": "a calculated one from the Materials Project"}, "ground_state": {"method": "r²SCAN+U", "program": "dft", "energy_above_hull_meV_per_atom": 5, "magnetic_order": "antiferromagnetic"}, "notes_on_the_results": {"notes": ["Every transition is moved up by 2.45 eV, which makes the least direct gap 3.62 eV, as in HSE06. The band gap in HSE06 is 3.58 eV, and without phonons nothing is absorbed between the two.", "The transition across r²SCAN+U's least direct gap, at the zone-boundary point k = (0, 0, 0.5), is forbidden or nearly so: its Kane energy 2|p|²/m is under 0.01 eV. No transition at that point up to 3.0 eV higher has a mean Kane energy of 1 eV.", "Some polarisation reaches 1 per μm at 3.63 eV, and at 3.72 eV all of them do, a spread of 0.09 eV. The first polarisation lies at 5° from a and the last at 47° from c, 84° apart.", "Up to 11 eV, the mean ε₂, smoothed by 0.1 eV, has peaks of 2.8 at 4.3 eV, 2.5 at 4.6 eV and 1.3 at 7.2 eV.", "The shift exceeds the gap that it corrects, so the strength of the absorption near the edge is uncertain. Where that absorption is strong, the index is uncertain too, even at long wavelengths. In a magnet one shift for all transitions is crude, and those within an ion's own shell, which colour many such crystals, are missing.", "The remaining notes are on the crystal's structure and ground state.", "The crystal has moments on Cu, which has no U, and in our tests on such compounds the gap in r²SCAN+U was typically a third of HSE06's."]}, "run_times": {"this_property": ["HSE06 single point with band energies (60 atoms, 8 k-points, bands at 6 k-points, spin-polarised): 2.8 min on 32 vCPUs (AMD EPYC).", "r²SCAN+U single point with independent-particle optics, 2 runs (60 atoms, 60 k-points, spin-polarised): 6.0 min (1 k-point for the optics, 93 empty bands) and 66 min (170 empty bands, k·p interpolation between the k-points) on 16 vCPUs (AMD EPYC).", "Together these used 21 vCPU-hours."]}}